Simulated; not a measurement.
{"fragment": "Hf(NH)I4", "formula": "HfHNI4", "face": "HfN(100)", "about": "Part of a network of reactions for the thermal atomic layer deposition of HfN on itself. The slab was cut from the crystal at rev-vdW-DF2's lattice (a = 4.529 Å), and is 6.9 Å thick, with its lowest 50% of atoms held and Hf and N outermost. In rev-vdW-DF2 it had the lowest surface energy of 6 endings with the film's own formula, of 6 low-index faces that aren't polar, each in its smallest cell. In rev-vdW-DF2's tests of this slab with Cl, CO and an adatom, a finer k-mesh than the energies' moved an energy of adsorption by up to 0.02 eV (1.1%), a wider cell (where the site was the same) by 0.01 eV (0.6%), and more held layers by 0.07 eV (3.0%), where the percentages are of those energies' mean size. Its low work function can bring the program's warning of density in the vacuum, but 7.5 Å more vacuum moved the energies of NH₃, NH₂ and Br by at most 0.001 eV (0.1% of their binding). Vibrations are taken on a rigid slab, so by the reduced mass the stretch of a bond to one of its N, other than H's, can be a quarter or more too low.", "method": "Plane-wave PAW DFT. rev-vdW-DF2 made the structures and vibrations, from starts that learned potentials proposed, and r²SCAN+rVV10, optB88-vdW and RPBE are single points on those structures. optB88-vdW is close kin to rev-vdW-DF2, so their agreement shows little, and RPBE has no dispersion, so it binds large fragments too weakly. A star marks what is adsorbed. Each fragment is alone in its cell on a clean face, where a film that grows is crowded and rough. Energies are electronic, with no zero-point energy unless they say so. The slab is Hf40N40, with its lowest 40 atoms held, in a cell of 1.03 nm² by 25 Å, with a dipole correction. Its k-mesh is 2×2 shifted for structures and 3×3 for energies, which are extrapolated from a Gaussian smearing of 0.2 eV. Each energy had a search for lower electronic states. rev-vdW-DF2's also tested for a magnet, and the other methods have spin only where it found one. Free molecules and solids were relaxed in rev-vdW-DF2 too, in cells and meshes of their own, and each method has one cutoff for them and the slab. Atoms count as bonded within 1.22 times the sum of their covalent radii plus 0.1 Å, and hollows of different stacking aren't told apart. Wavenumbers are with the slab held still, so by the reduced mass the stretch of a bond to one of its atoms is too low, by up to about half where that atom is much the lighter.", "search": "The learned potential PET-MAD relaxed 112 starts, which were made by docking it at random sites. It then tried 96 changes to the lowest. Another learned potential relaxed 144 more starts. DFT relaxed 2 of the proposed structures.", "known_errors": ["Against 9 binding energies of H, O and small molecules on Ru, Rh and Ir, derived from measurements, the mean absolute error was 0.33 eV (29% of the mean size) in rev-vdW-DF2, 0.49 (43%) in r²SCAN+rVV10, 0.33 (29%) in optB88-vdW and 0.29 (25%) in RPBE. In rev-vdW-DF2, all of them were too strong. RPBE's error is mostly that of NH₃ and two alkanes, which it binds too weakly or not at all. In rev-vdW-DF2, 7 differences between them of over 0.2 eV (0.61 on average) were 25% off, and 100% had the right sign. So rev-vdW-DF2 missed our pass mark (0.2 eV and 25%, with differences under 50% off and 85% right in sign). Trends between faces are barely tested. No measured case had a halogen, a precursor or a large ligand, or was on Mo or a compound.", "In all 26 whole reactions that were checked against tabulated enthalpies (of metal halides, carbonyls and RuO₄), all four methods put the way from the gaseous precursor to the film too far uphill, by a mean 1.6 to 1.9 eV a molecule (47% to 57% of the mean size). Their spread doesn't show this error, and how it's shared among the steps is unknown.", "A random 75 early fragments were searched again, about three times as hard and from another seed. In rev-vdW-DF2 that found a state over 0.1 eV lower (3% of a mean formation energy) in 6 of them, by at most 0.8 eV. The larger ones among them had had about 50 to 65 starts on PET-MAD, where later ones have 112."], "first_starts_that_became_something_else_on_PET-MAD": {"Hf(NH)I3* + I*": 3, "Hf(NH)I2* + 2 I*": 1}, "formation_energy_eV": {"reaction": "Hf(solid) + 4 HI(g) + NH3(g) → Hf(NH)I4* + 3 H2(g)", "rev-vdW-DF2": -10.7, "r²SCAN+rVV10": -11.93, "optB88-vdW": -11.31, "RPBE": -8.57, "range": "3.36 eV, 32% of their mean size (1.23 eV without RPBE)", "signs": "agree"}, "in_rev-vdW-DF2": {"bonded": "Hf to 4 Hf and 1 N; I to 1 Hf (×3); N to 1 Hf", "bonds_to_the_slab_Å": {"Hf1–N(s)": [2.34], "Hf1–Hf(s)": [3.2, 3.46, 3.47, 3.58], "I3–Hf(s)": [2.91], "I4–Hf(s)": [2.91], "I5–Hf(s)": [2.92], "N6–Hf(s)": [2.08]}, "own_bonds_Å": {"Hf1–I2": 2.8, "Hf1–I3": 2.94, "Hf1–I4": 2.94, "Hf1–I5": 3.12, "Hf1–N6": 1.98, "N6–H7": 1.02}, "bader_charge_e": -1.38, "bader_charges_e": {"Hf1": 1.98, "I2": -0.57, "I3": -0.57, "I4": -0.57, "I5": -0.61, "N6": -1.43, "H7": 0.38}, "work_function_eV": {"clean": 2.87, "with_it": 4.88}, "d_band_centre_of_the_bonded_atoms_when_clean_eV": 1.44, "largest_move_of_a_slab_atom_Å": 0.27, "wavenumbers_cm-1": "27 31 34 37 52 66 70 78 96 104 111 115 121 135 160 196 490 520 607 639 3431", "poses_and_their_eV_above_it_on_the_structures_mesh": [["Hf to 4 Hf and 1 N; I to 1 Hf (×3); N to 1 Hf", 0.0], ["Hf to 4 Hf and 1 N; I to 1 Hf (×2); I to 2 Hf; N to 2 Hf", 0.69]], "structure_Å": "Hf1 0.00 0.00 2.55; I2 -0.23 0.12 5.34; I3 1.52 2.50 2.82; I4 -1.10 -2.71 2.83; I5 2.77 -1.40 2.86; N6 -1.75 0.87 2.20; H7 -2.40 1.18 2.92; Hf(s) -1.86 0.93 0.12; Hf(s) 1.24 1.96 -0.03; Hf(s) 2.25 -1.12 0.00; Hf(s) -0.82 -2.17 -0.02; N(s) 0.19 -0.10 0.22"}, "run_times": ["a search for a fragment's poses with the learned potential PET-MAD (87 atoms): 470 s on 16 vCPUs (AMD EPYC).", "relaxations with a learned potential, and not DFT (87 atoms): 26 s on one shared H100.", "rev-vdW-DF2 relaxation of a slab, 3 runs (80 to 87 atoms): 41 to 316 s each on 16 vCPUs (AMD EPYC, Intel Xeon).", "rev-vdW-DF2 single point on a slab, with a search for lower electronic states, 3 runs (80 to 87 atoms): 50 to 905 s each on 16 vCPUs (AMD EPYC, Intel Xeon).", "r²SCAN+rVV10 single point on a slab, with a search for lower electronic states, 2 runs (80 to 87 atoms): 185 to 306 s each on 16 vCPUs (AMD EPYC).", "optB88-vdW single point on a slab, with a search for lower electronic states, 2 runs (80 to 87 atoms): 68 to 356 s each on 16 vCPUs (AMD EPYC, Intel Xeon).", "RPBE single point on a slab, with a search for lower electronic states, 2 runs (80 to 87 atoms): 60 to 65 s each on 16 vCPUs (AMD EPYC).", "rev-vdW-DF2 force constants of an adsorbate by finite differences in the DFT code, 2 runs (87 atoms): 473 to 750 s each on 16 vCPUs (AMD EPYC, Intel Xeon)."]}